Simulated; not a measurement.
{"formula": "Mn4(P4O13)(PO4)(P2O7)", "space_group": "P-1", "property": "orbital make-up of the electronic states", "method": {"name": "r²SCAN+U (U = 1.7 eV on Mn), with Löwdin's projections of the states", "program": "our DFT code", "known_error": "In our tests on eleven compounds of Cr to Ni, VASP's U, which acts on other orbitals than our DFT code's, gave the d states 1 to 9 points more of the valence edge, in one made the lowest empty state another band's, and moved the d states' centre up by up to 0.4 eV and the anion's p down by up to 0.6 in the five where those were compared, while another choice of orbitals often changes a share by 10 to 60% of itself."}, "notes": ["Our DFT code projects the states on free atoms' orbitals, made orthogonal by Löwdin's method, and our own script averages over energy, so counts and shares are approximate.", "A shell's centre is the mean energy of the middle 80% of its filled states, over all its element's atoms, and its marks are the means around their 10% and 90% points. Its count includes its share of the bonds, so a formally empty shell has one too.", "What a shell has below the lowest energy that is counted, as in the 2s bands of N, O and F, is left out, so its count can be short.", "Energies are from the valence-band top, and states are counted down to −12 eV. A shell may have gaps between its marks, so its centre is a mean and needn't be a level. Weight in a distant band can pull a mark far out, and the centre too.", "The U lowers the filled states of the shell that it acts on and raises the empty ones, so these figures depend on its size.", "The shares of the highest filled and the lowest empty state are means over any states that are degenerate with them. Those within 0.3 eV can differ, since a flatter band nearby can outweigh that state.", "The rest of the states lies in shells that aren't named, such as most elements' outer s, or in no orbital, as between the atoms. Most metals' empty p shells aren't projected on, so their neighbours' counts and shares take in part of that weight.", "The remaining notes are on the crystal's structure and ground state.", "In our tests on oxides, the gap in r²SCAN with a U missed measured ones by 0.5 eV on average, and was about as often too wide as too narrow.", "r²SCAN+U can choose the wrong magnetic order, or give one to a crystal that really has none."], "caution": "The crystal's structure or ground state is in some doubt; see the notes after the results.", "values": {"filled_shells": {"Mn 3d": {"electrons_per_atom": 4.8, "centre_eV": -4.0, "lower_mark_eV": -6.9, "upper_mark_eV": -1.2}, "P 3p": {"electrons_per_atom": 1.1, "centre_eV": -6.24, "lower_mark_eV": -9.9, "upper_mark_eV": -2.7}, "O 2p": {"electrons_per_atom": 5.0, "centre_eV": -3.83, "lower_mark_eV": -7.8, "upper_mark_eV": -1.3}}, "shares_within_0.3_eV_of_the_valence_band_top_percent": {"O 2p": 62, "Mn 3d": 32, "P 3p": 1, "the rest": 5}, "shares_within_0.3_eV_of_the_conduction_band_bottom_percent": {"Mn 3d": 56, "O 2p": 33, "P 3p": 2, "the rest": 10}, "shares_of_the_highest_filled_state_percent": {"O 2p": 55, "Mn 3d": 38, "P 3p": 1, "the rest": 6}, "shares_of_the_lowest_empty_state_percent": {"Mn 3d": 57, "O 2p": 30, "P 3p": 2, "the rest": 11}, "other_spins_edge_below_the_valence_band_top_eV": 0.62, "other_spins_edge_above_the_conduction_band_bottom_eV": 1.28, "top_and_bottom_have_opposite_spins": false}, "structure": {"cell": {"a": 10.01, "b": 10.479, "c": 10.591, "alpha": 110.22, "beta": 110.37, "gamma": 106.46}, "sites": [["Mn", "2i", 0.0002, 0.3881, 0.2423], ["Mn", "2i", 0.0142, 0.1617, 0.3912], ["Mn", "2i", 0.4904, 0.1163, 0.4243], ["Mn", "2i", 0.4996, 0.3259, 0.917], ["P", "2i", 0.2282, 0.681, 0.61], ["P", "2i", 0.2358, 0.48, 0.742], ["P", "2i", 0.2598, 0.0619, 0.5551], ["P", "2i", 0.2416, 0.1087, 0.9695], ["P", "2i", 0.2813, 0.2999, 0.2727], ["P", "2i", 0.3053, 0.8895, 0.0625], ["P", "2i", 0.2973, 0.5628, 0.2343], ["O", "2i", 0.0889, -0.01, 0.8236], ["O", "2i", 0.1184, 0.7213, 0.6767], ["O", "2i", 0.1367, 0.5316, 0.811], ["O", "2i", 0.1148, 0.4706, 0.1618], ["O", "2i", 0.1235, 0.7869, 0.9505], ["O", "2i", 0.1474, 0.3082, 0.3099], ["O", "2i", 0.1554, 0.9382, 0.568], ["O", "2i", 0.1252, 0.5655, 0.4401], ["O", "2i", 0.162, 0.0869, 0.425], ["O", "2i", 0.1394, 0.3267, 0.5992], ["O", "2i", 0.1884, 0.173, 0.0943], ["O", "2i", 0.3083, 0.6042, 0.6978], ["O", "2i", 0.3598, 0.2155, 0.7059], ["O", "2i", 0.329, 0.9517, 0.2251], ["O", "2i", 0.3464, 0.0347, 0.0322], ["O", "2i", 0.3423, 0.2442, 0.9694], ["O", "2i", 0.33, 0.5709, 0.1087], ["O", "2i", 0.3714, 0.4574, 0.2836], ["O", "2i", 0.3766, 0.016, 0.5063], ["O", "2i", 0.3661, 0.7125, 0.3758], ["O", "2i", 0.3653, 0.8226, 0.6527], ["O", "2i", 0.3809, 0.4977, 0.8714], ["O", "2i", 0.3977, 0.2693, 0.3717], ["O", "2i", 0.411, 0.8215, 0.0353]], "relaxed_in": "r²SCAN+U (U = 1.7 eV on Mn)", "starting_structure": "a calculated one from the Materials Project"}, "ground_state": {"method": "r²SCAN+U", "program": "our DFT code", "energy_above_hull_meV_per_atom": 21, "magnetic_order": "ferromagnetic", "kind_of_order_is_decided_in_this_method": false}, "notes_on_the_results": {"notes": ["The remaining notes are on the crystal's structure and ground state.", "The magnetic order is undecided, since the lowest states are too close to rank with confidence.", "The gap depends on the order: in r²SCAN+U and on the same k-points, another state, with opposed spins and no net moment, has a gap that is 0.20 eV wider.", "The electrons with a U may settle in several states, and this is the lowest that a search found in this cell."]}, "run_times": {"this_property": ["Our DFT code, r²SCAN+U single point with density of states (70 atoms, 4×4×4 k-mesh, 7×7×7 k-mesh for the density of states, spin-polarised): 29 min on 16 vCPUs (AMD EPYC)."]}}